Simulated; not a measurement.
{"formula": "CuO", "space_group": "C2/m", "property": "electric field gradients and quadrupole couplings", "method": {"name": "r²SCAN+U (U = 3 eV on Cu)", "program": "dft", "known_error": "In our tests on 74 crystals, none a known magnet or with a U, 83 quadrupole couplings lay typically 10% from the measured ones, but small ones can be far off, and in four salts with nearly degenerate d orbitals Fe's Mössbauer splittings were mostly 1.6 to 3 times too large."}, "notes": ["The gradients are for atoms at rest. Vzz is the tensor's principal value of largest size. A coupling is the size of eQVzz/h, for the isotope's tabulated quadrupole moment Q (Stone, IAEA, INDC(NDS)-0833, 2021). A site's number counts its element's sites in the structure's order.", "The gradients are those of the magnetic state, whose order, uneven filling of the orbitals or slight distortion can give a site a gradient or an asymmetry that the structure's symmetry forbids. Where it makes a site's atoms differ, the largest is given. An NQR line leaves out the hyperfine field of that order, which would split it.", "The remaining notes are on the crystal's structure and ground state.", "In our tests on ten oxides and oxychlorides of divalent Cu, the gap in r²SCAN with a U missed measured ones by 0.4 eV on average, and was from 1.0 too narrow to 0.4 too wide.", "r²SCAN+U can choose the wrong magnetic order, or give one to a crystal that really has none."], "caution": "The crystal's structure or ground state is in some doubt; see the notes after the results.", "values": {"sites": {"Cu1": {"Vzz_1e21_V_per_m2": 16.2, "asymmetry": 0.2, "Vzz_axis": "towards a neighbouring O", "isotope": "63Cu", "quadrupole_coupling_size_MHz": 86.0, "highest_NQR_line_MHz": 43.3}, "Cu2": {"Vzz_1e21_V_per_m2": -7.8, "asymmetry": 0.14, "Vzz_axis": "at 89° to its shortest bond (to O)", "isotope": "63Cu", "quadrupole_coupling_size_MHz": 41.5, "highest_NQR_line_MHz": 20.8}, "O": {"Vzz_1e21_V_per_m2": -1.0, "asymmetry": 0.76, "isotope": "17O", "quadrupole_coupling_size_MHz": 0.618, "highest_NQR_line_MHz": 0.17}}}, "structure": {"cell": {"a": 5.459, "b": 2.867, "c": 5.524, "beta": 114.92}, "sites": [["Cu", "2a", 0, 0, 0], ["Cu", "2d", 0, 0.5, 0.5], ["O", "4i", 0.1712, 0, 0.7596]], "relaxed_in": "r²SCAN+U (U = 3 eV on Cu)", "starting_structure": "a calculated one from the Alexandria database"}, "ground_state": {"method": "r²SCAN+U", "program": "dft", "energy_above_hull_meV_per_atom": 77, "magnetic_order": "antiferromagnetic"}, "notes_on_the_results": {"notes": ["By Löwdin's projections, Cu1's d orbitals hold 9.30 electrons, and dxy + dx²−y² − (dxz + dyz)/2 − dz² is +0.65, with z along the axis of Vzz; Cu2's d orbitals hold 9.33 electrons, and dxy + dx²−y² − (dxz + dyz)/2 − dz² is −0.57, with z along the axis of Vzz. These counts move charge from anions to cations, so they compare only between sites with like neighbours, and to about 0.03 electron. A positive imbalance makes Vzz more positive, but uneven p orbitals, which aren't counted, often outweigh it.", "The remaining notes are on the crystal's structure and ground state.", "The crystal lies 77 meV per atom above another structure of this formula, one from the Materials Project in space group C2/c. That structure was calculated in its measured magnetic order, which our search of orders doesn't reach.", "The electrons with a U may settle in several states, and this is the lowest that a search found in this cell."]}, "run_times": {"this_property": ["r²SCAN+U single point with electric field gradients (8 atoms, 480 k-points, spin-polarised): 30 s on 4 vCPUs (AMD EPYC).", "r²SCAN+U single point (8 atoms, 480 k-points, spin-polarised): 37 s on 4 vCPUs (AMD EPYC).", "Together these used 4.5 vCPU-minutes."]}}